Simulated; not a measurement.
{"material": "amorphous Hf₀.₇Al₀.₃O₁.₈₅ on monolayer WSe₂", "family": "amorphous insulators on monolayer channels", "design": {"channel": "WSe2", "host": "Hf", "guest": "Al", "share": 0.3, "nitrogen": 0}, "what": "one periodic stack of amorphous Hf₀.₇Al₀.₃O₁.₈₅ and monolayer WSe₂, with two interfaces", "formula": "Al14Hf32W12H8O89Se24", "method": "A stack is periodic, with one perfect trigonal prismatic sheet of 12 formula units between the two faces of a film of the insulator. The film was melted and quenched alone by the learned potential PET-MAD, with every mass set to 25 u, and four hydrogens on each face, which extra anions balance (two H₂O in an oxide). Restraints kept it within 21 Å, the anions apart, and each hydrogen on an anion near its face. That potential, with D3's dispersion, laid the sheet on the film and set the stack's height. Then r²SCAN+rVV10 relaxed its atoms for up to about eight steps at Γ, and r²SCAN at one other k-point lined up the sheet and the film's middle by the potentials at their atoms. The insulator's edges are medians over 6 cells of the glass alone, which PET-MAD quenched and r²SCAN relaxed. They are from PBE0 with 1/ε∞ of exact exchange, in one snapshot of PET-MAD's zero-point and 300 K vibrations. The sheet is cut from the 2H crystal, as r²SCAN+rVV10 relaxes that. Its edges are the free sheet's in HSE06, each moved as spin–orbit coupling moves r²SCAN's. The code is our DFT code, but for the crystal, the spin–orbit shifts and the glass's ε∞, which are VASP's.", "check_against_measurements": {"summary": "This method failed its check, against 20 barriers for holes by photoemission on MoS₂ and WS₂ of one or more layers. A change of insulator was 1.31 eV off (root mean square), where 0.5 was allowed and predicting no change gives 1.28. The values were 1.0 eV off, and the worst, one each of TiO₂ and ZnO, 2.5 eV. Three changes of channel on silica were 0.95 eV off, against 0.57. Six conduction edges by internal photoemission were from 0.4 eV too low to 1.4 eV too high. These figures are from before hydrogen was tethered to the anions in the melt. The channel's gap, which the barrier for electrons subtracts, is unchecked, as are the density, the permittivity and the bonds.", "properties": {}}, "caveats": ["The barriers rest on the dipoles of the film's faces, which the potential and the assumed amount of hydrogen set, and the standard errors leave that out. The potential feels no long-range field, and nothing keeps a film unpolarised. So a stack's barriers are for the film's middle, between faces whose own can differ by 2 eV. An insulator that is grown on a sheet may meet it quite differently, and its screening of the sheet's gap isn't included.", "A stack has a gap if r²SCAN gives it over 0.3 eV at its one k-point. The others are averaged in, and the mean is unsound if they are the majority.", "By our own rule, a cell is partly crystallised if its cations' strongest Bragg peak is over half a perfect crystal's. Glassy ones have 0.15 to 0.4 of it, and some lie between.", "The hybrid's gaps of these glasses can miss those of real films by about 2 eV either way. Silica's is 9.9 eV against a measured 8.9 (Afanas'ev and Stesmans, 2000).", "The quick quench leaves defects in some films, such as molecules of water, or silicon with under four anions."], "this_stack": {"electron_barrier_ev": 1.69, "hole_barrier_ev": 2.924, "r2scan_gap_at_one_k_point_ev": 2.229}, "mean_of_all_stacks": {"electron_barrier_ev": 1.638, "hole_barrier_ev": 2.976, "percent_with_a_gap": 100.0}, "partly_crystallised": false, "strongest_bragg_peak_of_the_cations": 0.186, "closest_pair_across_without_hydrogen": {"atoms": "Se–O", "angstrom": 2.93}, "hydrogens_on_no_anion": 0, "oxygens_with_two_or_more_hydrogens": 0, "quench_ps": 13.8, "structure_from_learned_potential": {"lattice_angstrom": [[11.424, 0.0, 0.0], [-5.712, 9.894, 0.0], [0.0, 0.0, 24.374]], "sites_fractional": [["W", 0.1717, 0.6644, 0.0665], ["Se", 0.8389, 0.3324, 0.9986], ["Se", 0.8389, 0.3308, 0.1348], ["W", 0.3378, 0.9989, 0.0668], ["Se", 0.0044, 0.6655, 0.9993], ["Se", 0.006, 0.6657, 0.1351], ["W", 0.1717, 0.1671, 0.068], ["Se", 0.8375, 0.8315, 0.9997], ["Se", 0.839, 0.8333, 0.1365], ["W", 0.339, 0.4985, 0.0676], ["Se", 0.0048, 0.1647, 0.9991], ["Se", 0.0044, 0.166, 0.1361], ["W", 0.5064, 0.8321, 0.0671], ["Se", 0.1727, 0.4983, 0.9986], ["Se", 0.1716, 0.4985, 0.1352], ["W", 0.5056, 0.333, 0.0676], ["Se", 0.1705, 0.0006, 0.0002], ["Se", 0.1715, 0.9992, 0.1351], ["W", 0.6721, 0.6651, 0.0685], ["Se", 0.339, 0.3326, 0.9992], ["Se", 0.3392, 0.3327, 0.1361], ["W", 0.838, 0.9989, 0.0678], ["Se", 0.5063, 0.6649, 0.9995], ["Se", 0.5048, 0.6658, 0.1362], ["W", 0.6723, 0.1655, 0.0668], ["Se", 0.3394, 0.832, 0.999], ["Se", 0.3387, 0.8318, 0.1337], ["W", 0.8385, 0.498, 0.0674], ["Se", 0.5049, 0.1663, 0.999], ["Se", 0.5042, 0.1642, 0.1347], ["W", 0.0042, 0.8326, 0.0676], ["Se", 0.6723, 0.4994, 0.9994], ["Se", 0.6731, 0.4971, 0.1367], ["W", 0.0053, 0.3319, 0.0669], ["Se", 0.6724, 0.9984, 0.9989], ["Se", 0.6713, 0.9995, 0.1357], ["O", 0.6403, 0.3427, 0.6117], ["Hf", 0.0, 0.4783, 0.3003], ["O", 0.7893, 0.0728, 0.3585], ["O", 0.4197, 0.8538, 0.7973], ["Hf", 0.335, 0.4278, 0.4333], ["O", 0.4355, 0.309, 0.5536], ["Hf", 0.8809, 0.1026, 0.73], ["O", 0.0035, 0.2, 0.6557], ["O", 0.498, 0.4154, 0.7075], ["Hf", 0.4391, 0.5356, 0.7567], ["O", 0.6099, 0.5651, 0.2649], ["O", 0.586, 0.0125, 0.2847], ["O", 0.346, 0.7566, 0.4795], ["O", 0.1972, 0.2918, 0.2589], ["Hf", 0.6858, 0.4693, 0.6767], ["Al", 0.0157, 0.3671, 0.4238], ["Hf", 0.711, 0.7278, 0.4689], ["O", 0.6544, 0.5853, 0.5411], ["O", 0.088, 0.9607, 0.6082], ["Hf", 0.7998, 0.7395, 0.7544], ["O", 0.401, 0.092, 0.7958], ["Hf", 0.812, 0.0478, 0.5889], ["Hf", 0.4244, 0.063, 0.2964], ["Hf", 0.5644, 0.6169, 0.3454], ["O", 0.3858, 0.3437, 0.7965], ["O", 0.4211, 0.6865, 0.3292], ["O", 0.2267, 0.1477, 0.6992], ["O", 0.0256, 0.4491, 0.4867], ["Al", 0.2667, 0.6833, 0.3115], ["O", 0.2996, 0.463, 0.5121], ["Hf", 0.299, 0.9119, 0.8328], ["O", 0.0127, 0.5287, 0.7882], ["O", 0.8708, 0.4688, 0.6774], ["Hf", 0.179, 0.0462, 0.3904], ["Hf", 0.9557, 0.3579, 0.648], ["Hf", 0.119, 0.4231, 0.7663], ["Al", 0.0537, 0.9584, 0.5314], ["Al", 0.6342, 0.4189, 0.5456], ["O", 0.3935, 0.427, 0.3486], ["O", 0.9194, 0.0156, 0.2765], ["O", 0.8779, 0.5893, 0.4359], ["O", 0.3605, 0.8697, 0.3344], ["O", 0.2649, 0.7664, 0.6899], ["O", 0.712, 0.0316, 0.5184], ["O", 0.1248, 0.4828, 0.5984], ["Hf", 0.4126, 0.169, 0.4836], ["O", 0.7674, 0.1284, 0.6611], ["O", 0.7433, 0.0331, 0.7874], ["O", 0.5013, 0.0076, 0.8764], ["O", 0.2896, 0.52, 0.8054], ["Al", 0.9341, 0.6451, 0.5068], ["O", 0.4903, 0.0268, 0.4799], ["Hf", 0.7089, 0.0813, 0.4356], ["O", 0.7617, 0.2687, 0.4694], ["O", 0.6526, 0.1973, 0.376], ["O", 0.7738, 0.5473, 0.7562], ["O", 0.3109, 0.143, 0.3194], ["O", 0.5771, 0.244, 0.2749], ["O", 0.7036, 0.6502, 0.6641], ["Hf", 0.1995, 0.6019, 0.5255], ["O", 0.1199, 0.6401, 0.3541], ["Al", 0.1682, 0.2581, 0.683], ["O", 0.9336, 0.1972, 0.4437], ["Hf", 0.7295, 0.3851, 0.4141], ["Al", 0.2793, 0.2778, 0.3158], ["O", 0.0941, 0.6924, 0.5286], ["Hf", 0.7473, 0.1881, 0.3066], ["O", 0.8273, 0.8743, 0.6062], ["O", 0.5999, 0.7693, 0.518], ["O", 0.3193, 0.9754, 0.233], ["O", 0.9682, 0.7596, 0.6926], ["O", 0.8001, 0.9298, 0.4393], ["O", 0.1502, 0.8144, 0.7821], ["O", 0.2482, 0.0493, 0.5317], ["Al", 0.3549, 0.4096, 0.5694], ["O", 0.9088, 0.3912, 0.3749], ["Hf", 0.2786, 0.1255, 0.6114], ["Al", 0.9476, 0.8783, 0.6531], ["Hf", 0.5931, 0.1418, 0.6504], ["Hf", 0.6297, 0.7119, 0.5985], ["O", 0.4109, 0.1277, 0.6639], ["O", 0.1173, 0.1737, 0.3533], ["Al", 0.4213, 0.8335, 0.726], ["Al", 0.0373, 0.1825, 0.2878], ["Hf", 0.8133, 0.3947, 0.7702], ["O", 0.4322, 0.5559, 0.6117], ["O", 0.1876, 0.5104, 0.2817], ["O", 0.6184, 0.6735, 0.782], ["O", 0.6588, 0.8144, 0.3137], ["O", 0.4442, 0.6952, 0.7084], ["Hf", 0.6985, 0.4467, 0.2797], ["Al", 0.537, 0.8683, 0.3296], ["O", 0.8837, 0.9292, 0.7115], ["O", 0.5347, 0.0064, 0.7153], ["Hf", 0.8421, 0.9239, 0.3462], ["O", 0.9115, 0.7882, 0.5096], ["O", 0.9713, 0.0647, 0.5401], ["O", 0.3081, 0.242, 0.4415], ["O", 0.6445, 0.4465, 0.3555], ["O", 0.5043, 0.0387, 0.5857], ["O", 0.1751, 0.7069, 0.2535], ["O", 0.8923, 0.5915, 0.3066], ["Al", 0.8709, 0.3622, 0.522], ["O", 0.7119, 0.2579, 0.8251], ["O", 0.5486, 0.9116, 0.401], ["O", 0.8212, 0.3727, 0.2594], ["O", 0.1124, 0.5219, 0.6974], ["O", 0.6269, 0.2794, 0.7224], ["O", 0.8207, 0.4837, 0.5366], ["Hf", 0.0745, 0.6794, 0.7237], ["Hf", 0.4093, 0.2203, 0.7373], ["O", 0.3433, 0.7274, 0.5833], ["O", 0.0688, 0.0186, 0.4578], ["Hf", 0.5036, 0.8902, 0.5404], ["O", 0.9052, 0.2988, 0.7357], ["Hf", 0.2912, 0.6066, 0.6501], ["Hf", 0.595, 0.0687, 0.7989], ["O", 0.1597, 0.8484, 0.4149], ["O", 0.9537, 0.2752, 0.2904], ["O", 0.8656, 0.2659, 0.577], ["Al", 0.9485, 0.0666, 0.4694], ["O", 0.1825, 0.4367, 0.4056], ["O", 0.3701, 0.0728, 0.4085], ["O", 0.7595, 0.7205, 0.3823], ["O", 0.0731, 0.2262, 0.7588], ["O", 0.9155, 0.8091, 0.8183], ["O", 0.5286, 0.5939, 0.4289], ["O", 0.0112, 0.8939, 0.3504], ["O", 0.6154, 0.8842, 0.6084], ["O", 0.186, 0.8705, 0.899], ["Hf", 0.3586, 0.8881, 0.4219], ["O", 0.5914, 0.3513, 0.4745], ["Hf", 0.9905, 0.7136, 0.3729], ["O", 0.2392, 0.2778, 0.6126], ["O", 0.2602, 0.4303, 0.7031], ["H", 0.2524, 0.8787, 0.2374], ["H", 0.206, 0.4351, 0.273], ["H", 0.1899, 0.6759, 0.2188], ["H", 0.6134, 0.6207, 0.2344], ["H", 0.5283, 0.0801, 0.9026], ["H", 0.0889, 0.8247, 0.8996], ["H", 0.0082, 0.8304, 0.8126], ["H", 0.3268, 0.3145, 0.8277]]}, "structure_after_r2scan": {"lattice_angstrom": [[11.424, 0.0, 0.0], [-5.712, 9.894, 0.0], [0.0, 0.0, 24.374]], "sites_fractional": [["W", 0.1758, 0.632, 0.0729], ["Se", 0.8416, 0.2982, 0.004], ["Se", 0.8414, 0.2957, 0.141], ["W", 0.3401, 0.9649, 0.0732], ["Se", 0.0076, 0.6313, 0.005], ["Se", 0.0073, 0.6309, 0.1411], ["W", 0.1751, 0.1328, 0.0742], ["Se", 0.8403, 0.7978, 0.0049], ["Se", 0.8425, 0.8001, 0.1428], ["W", 0.3414, 0.4645, 0.074], ["Se", 0.0086, 0.1314, 0.0049], ["Se", 0.0077, 0.1327, 0.1419], ["W", 0.5093, 0.7995, 0.0733], ["Se", 0.1763, 0.4657, 0.0046], ["Se", 0.1739, 0.4648, 0.1418], ["W", 0.508, 0.2984, 0.074], ["Se", 0.1738, 0.9672, 0.0055], ["Se", 0.173, 0.9646, 0.1419], ["W", 0.6758, 0.6324, 0.0744], ["Se", 0.3418, 0.2987, 0.0054], ["Se", 0.3421, 0.2984, 0.143], ["W", 0.8413, 0.965, 0.0735], ["Se", 0.5089, 0.6315, 0.0056], ["Se", 0.5076, 0.6327, 0.1421], ["W", 0.6749, 0.131, 0.0726], ["Se", 0.3427, 0.7992, 0.0047], ["Se", 0.3428, 0.7999, 0.1412], ["W", 0.8413, 0.4633, 0.0733], ["Se", 0.5071, 0.1323, 0.005], ["Se", 0.5081, 0.1303, 0.1414], ["W", 0.0071, 0.7989, 0.0733], ["Se", 0.6747, 0.4654, 0.0057], ["Se", 0.6762, 0.4641, 0.1431], ["W", 0.0085, 0.2986, 0.0727], ["Se", 0.6752, 0.9643, 0.0043], ["Se", 0.6756, 0.9661, 0.1422], ["O", 0.6387, 0.3515, 0.6091], ["Hf", 0.9982, 0.4915, 0.298], ["O", 0.7918, 0.0868, 0.3561], ["O", 0.4207, 0.8609, 0.7945], ["Hf", 0.3357, 0.4385, 0.4312], ["O", 0.4348, 0.3178, 0.5508], ["Hf", 0.8795, 0.1107, 0.7273], ["O", 0.0045, 0.2128, 0.6533], ["O", 0.4969, 0.4227, 0.7051], ["Hf", 0.439, 0.543, 0.7536], ["O", 0.6087, 0.5759, 0.2636], ["O", 0.5836, 0.0204, 0.286], ["O", 0.3437, 0.7581, 0.4766], ["O", 0.1936, 0.3032, 0.2559], ["Hf", 0.6846, 0.4773, 0.6746], ["Al", 0.0151, 0.3782, 0.4216], ["Hf", 0.7124, 0.7391, 0.4666], ["O", 0.655, 0.5947, 0.5389], ["O", 0.0865, 0.9708, 0.6058], ["Hf", 0.7984, 0.7472, 0.7516], ["O", 0.4, 0.0986, 0.7942], ["Hf", 0.8071, 0.0537, 0.5859], ["Hf", 0.428, 0.0794, 0.3058], ["Hf", 0.566, 0.626, 0.3439], ["O", 0.3864, 0.3518, 0.7943], ["O", 0.4198, 0.6939, 0.3302], ["O", 0.2265, 0.1552, 0.6974], ["O", 0.0217, 0.4558, 0.4855], ["Al", 0.2638, 0.6897, 0.3141], ["O", 0.2984, 0.4698, 0.5104], ["Hf", 0.3026, 0.9155, 0.8324], ["O", 0.0134, 0.5376, 0.7857], ["O", 0.8683, 0.4745, 0.6752], ["Hf", 0.1776, 0.058, 0.3867], ["Hf", 0.957, 0.3678, 0.6456], ["Hf", 0.1193, 0.4321, 0.7644], ["Al", 0.0542, 0.9699, 0.5287], ["Al", 0.633, 0.4277, 0.5431], ["O", 0.3904, 0.4389, 0.347], ["O", 0.9147, 0.026, 0.2734], ["O", 0.8753, 0.5977, 0.4348], ["O", 0.3581, 0.8736, 0.3359], ["O", 0.2665, 0.7757, 0.6879], ["O", 0.7071, 0.0402, 0.5155], ["O", 0.1246, 0.4901, 0.5961], ["Hf", 0.4108, 0.1787, 0.4799], ["O", 0.7645, 0.129, 0.6597], ["O", 0.7441, 0.0437, 0.7852], ["O", 0.5057, 0.0164, 0.874], ["O", 0.2905, 0.5294, 0.8023], ["Al", 0.9335, 0.6542, 0.5051], ["O", 0.4719, 0.0291, 0.4807], ["Hf", 0.7113, 0.0935, 0.4323], ["O", 0.7577, 0.277, 0.4676], ["O", 0.6505, 0.2062, 0.3738], ["O", 0.774, 0.5562, 0.7531], ["O", 0.3094, 0.1604, 0.3174], ["O", 0.58, 0.2532, 0.2761], ["O", 0.7043, 0.659, 0.6623], ["Hf", 0.1971, 0.607, 0.5232], ["O", 0.1149, 0.6485, 0.356], ["Al", 0.1672, 0.2655, 0.6817], ["O", 0.9337, 0.2086, 0.4419], ["Hf", 0.7289, 0.3954, 0.411], ["Al", 0.2752, 0.2917, 0.3133], ["O", 0.0935, 0.6999, 0.5271], ["Hf", 0.7451, 0.1987, 0.303], ["O", 0.8256, 0.882, 0.6042], ["O", 0.6005, 0.7791, 0.5156], ["O", 0.3239, 0.986, 0.2422], ["O", 0.9701, 0.7692, 0.69], ["O", 0.8008, 0.9417, 0.4368], ["O", 0.1521, 0.8229, 0.7813], ["O", 0.2469, 0.0618, 0.5291], ["Al", 0.3535, 0.4169, 0.5677], ["O", 0.9063, 0.3995, 0.3731], ["Hf", 0.2785, 0.1339, 0.6096], ["Al", 0.9466, 0.8864, 0.6507], ["Hf", 0.5954, 0.1526, 0.648], ["Hf", 0.6294, 0.7194, 0.5962], ["O", 0.4127, 0.1378, 0.6616], ["O", 0.1118, 0.1843, 0.3503], ["Al", 0.4237, 0.8435, 0.7232], ["Al", 0.0331, 0.1934, 0.2842], ["Hf", 0.8143, 0.4042, 0.7677], ["O", 0.4319, 0.5635, 0.6097], ["O", 0.1861, 0.5189, 0.284], ["O", 0.6174, 0.6802, 0.7795], ["O", 0.657, 0.8247, 0.3147], ["O", 0.4459, 0.7044, 0.7054], ["Hf", 0.6967, 0.4568, 0.2764], ["Al", 0.5336, 0.8761, 0.3301], ["O", 0.8825, 0.9372, 0.709], ["O", 0.5348, 0.0168, 0.7133], ["Hf", 0.8426, 0.9372, 0.3436], ["O", 0.9127, 0.7989, 0.5071], ["O", 0.9675, 0.0727, 0.5379], ["O", 0.3077, 0.2507, 0.4373], ["O", 0.643, 0.4571, 0.3534], ["O", 0.5042, 0.0435, 0.5854], ["O", 0.1651, 0.7105, 0.2573], ["O", 0.8887, 0.602, 0.3057], ["Al", 0.8664, 0.3694, 0.5203], ["O", 0.7133, 0.2685, 0.8228], ["O", 0.5477, 0.925, 0.4013], ["O", 0.8206, 0.3863, 0.2564], ["O", 0.1126, 0.5318, 0.6952], ["O", 0.6261, 0.2877, 0.7207], ["O", 0.8195, 0.4929, 0.535], ["Hf", 0.0768, 0.6908, 0.7222], ["Hf", 0.4088, 0.2265, 0.7356], ["O", 0.3411, 0.7343, 0.5808], ["O", 0.0693, 0.032, 0.4552], ["Hf", 0.4998, 0.896, 0.5377], ["O", 0.9041, 0.3069, 0.7332], ["Hf", 0.291, 0.6154, 0.648], ["Hf", 0.5958, 0.0802, 0.797], ["O", 0.1561, 0.8622, 0.414], ["O", 0.9512, 0.2874, 0.2865], ["O", 0.8575, 0.2732, 0.5761], ["Al", 0.9486, 0.078, 0.4672], ["O", 0.1835, 0.4502, 0.4056], ["O", 0.3733, 0.0815, 0.4011], ["O", 0.7649, 0.732, 0.3808], ["O", 0.0734, 0.2353, 0.7553], ["O", 0.9132, 0.8138, 0.8155], ["O", 0.53, 0.6037, 0.4274], ["O", 0.0116, 0.9065, 0.3467], ["O", 0.6128, 0.8898, 0.6053], ["O", 0.2002, 0.8471, 0.9007], ["Hf", 0.3501, 0.8916, 0.4215], ["O", 0.5897, 0.3591, 0.4721], ["Hf", 0.9855, 0.7252, 0.3714], ["O", 0.2396, 0.2859, 0.6113], ["O", 0.2595, 0.439, 0.7006], ["H", 0.2528, 0.8913, 0.2448], ["H", 0.2039, 0.4452, 0.2722], ["H", 0.1877, 0.6912, 0.2216], ["H", 0.6033, 0.6255, 0.2323], ["H", 0.5328, 0.0848, 0.902], ["H", 0.1101, 0.7773, 0.9098], ["H", 0.0064, 0.8346, 0.814], ["H", 0.3304, 0.3245, 0.8265]]}, "definitions": "The barrier for holes is the channel's valence edge less the insulator's, and that for electrons is the insulator's conduction edge less the channel's. By our own rule, the glass's valence edge passes over one filled level for every 20 anions, which in oxides usually puts it 0.2 to 0.7 eV under the highest, and with nitrogen can put it further. Its conduction edge passes over up to as many empty levels that are spread over fewer than ten atoms.", "run_times": ["r²SCAN and HSE06 on the channel in our DFT code, 2 runs (3 to 12 atoms): 24 to 45 s each on 16 vCPUs (AMD EPYC, Intel Xeon).", "melt, quench and vibrations of the glass with PET-MAD, 6 runs (114 atoms): 2,317 to 2,909 s each on 4 vCPUs (AMD EPYC).", "r²SCAN relaxation of the glass in our DFT code, 6 runs (114 atoms): 196 to 564 s each on 16 vCPUs (AMD EPYC, Intel Xeon).", "levels of the glass in our DFT code, once with HSE06 and twice with dielectric-dependent PBE0, 6 runs (114 atoms): 466 to 752 s each on 16 vCPUs (AMD EPYC).", "melt and quench of the film with PET-MAD, 16 runs (143 atoms): 2,256 to 2,747 s each on 4 vCPUs (AMD EPYC).", "relaxation of the sheet on the film with PET-MAD and D3, 16 runs (179 atoms): 626 to 831 s each on 4 vCPUs (AMD EPYC).", "r²SCAN+rVV10 relaxation of the stack in our DFT code, 16 runs (179 atoms): 113 to 204 s each on 16 vCPUs (AMD EPYC, Intel Xeon)."]}